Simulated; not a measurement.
{"formula": "Sr3Ga3Ge2TaO14", "space_group": "P321", "property": "electronic permittivity and Born charges", "method": {"name": "HSE06 perturbation theory, with the ions held, on the structure from r²SCAN", "program": "dft", "known_error": "In our tests of HSE06 on 19 crystals without moments, the electronic permittivity was typically 2% from the measured one, and at worst 35% too low."}, "notes": ["Those differ slightly, which adds to the error of any difference between the runs, and can by itself fail a check.", "The indices and the reflectance, at normal incidence, hold well below the gap and above the vibrations, and the polarisability is by Clausius and Mossotti's relation. A single permittivity is a mean over directions, and the single index and the reflectance follow from the mean electronic permittivity. The principal indices are listed lowest first, and the birefringence is their spread.", "Tensors have x along a and y in the plane of a and b, and a Born tensor is that of the atom at its site's listed position, with a row for each direction of the field. An element's sites are numbered in the structure's order.", "The structure's stability wasn't tested in HSE06.", "The values leave out spin–orbit coupling.", "The remaining notes are on the crystal's structure and ground state.", "In a wide-gap oxide of Ti, V, Nb, Ta, Mo or W, the gap in r²SCAN is typically 0 to 15% below the measured edge of absorption, by our tests."], "caution": "Some of these results are doubtful; see the notes after them.", "structure": {"cell": {"a": 8.395, "c": 5.118}, "sites": [["Sr", "3e", 0.4248, 0, 0], ["Ga", "3f", 0.7516, 0, 0.5], ["Ge", "2d", "1/3", "2/3", 0.4688], ["Ta", "1a", 0, 0, 0], ["O", "2d", "1/3", "2/3", 0.8038], ["O", "6g", 0.0905, 0.2183, 0.7674], ["O", "6g", 0.1589, 0.6951, 0.3204]], "relaxed_in": "r²SCAN", "starting_structure": "a calculated one from the Materials Cloud three-dimensional crystals database, as copied in the data set Massive Atomic Diversity"}, "values": {"electronic_permittivity": 3.23, "refractive_index": 1.8, "principal_refractive_indices": [1.778, 1.778, 1.833], "birefringence": 0.056, "reflectance_below_the_gap": 0.081, "electronic_polarisability_Å3_per_formula_unit": 31.8, "electronic_permittivity_tensor": [[3.16, 0, 0], [0, 3.16, 0], [0, 0, 3.36]], "born_charges_e": [{"site": "Sr", "mean": 2.53, "tensor": [[2.76, 0, 0], [0, 2.47, -0.08], [0, -0.03, 2.35]]}, {"site": "Ga", "mean": 3.0, "tensor": [[3.28, 0, 0], [0, 2.55, 0.47], [0, -0.31, 3.17]]}, {"site": "Ge", "mean": 3.14, "tensor": [[3.21, 0.02, 0], [-0.02, 3.21, 0], [0, 0, 3.0]]}, {"site": "Ta", "mean": 5.99, "tensor": [[5.31, 0, 0], [0, 5.31, 0], [0, 0, 7.37]]}, {"site": "O1", "mean": -1.8, "tensor": [[-1.66, 0.03, 0], [-0.03, -1.66, 0], [0, 0, -2.08]]}, {"site": "O2", "mean": -2.25, "tensor": [[-1.61, -0.01, 0.36], [0.04, -2.49, 0.87], [0.32, 0.93, -2.64]]}, {"site": "O3", "mean": -1.96, "tensor": [[-2.66, 0.28, 0], [0.28, -1.57, -0.1], [-0.07, -0.11, -1.66]]}]}, "ground_state": {"method": "r²SCAN", "program": "dft", "energy_above_hull_meV_per_atom": 0, "magnetic_order": "none"}, "notes_on_the_results": {"notes": ["The field's k-mesh was a little too coarse. So HSE06's response is corrected by two thirds of the change that r²SCAN shows from that mesh to a converged one, since HSE06's electronic permittivity changed by about that share in our tests. Uncorrected, the mean electronic permittivity is 3.21."]}, "run_times": {"this_property": ["HSE06 single point (23 atoms, 9 k-points): 19 s on 16 vCPUs (AMD EPYC).", "HSE06 DFPT permittivity and Born charges with their ground state (23 atoms, 9 k-points): 6.9 min on 16 vCPUs (AMD EPYC).", "r²SCAN DFPT permittivity and Born charges with their ground state (23 atoms, 9 k-points): 2.9 min on 4 vCPUs (AMD EPYC).", "r²SCAN DFPT permittivity and Born charges with their ground state (23 atoms, 36 k-points, further k-points of its own for the field's response): 22 s on 16 vCPUs (AMD EPYC).", "Together these used 2.2 vCPU-hours."]}}